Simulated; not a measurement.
{"formula": "Sr2YTaO6", "space_group": "C2/m", "property": "Bader charges", "method": {"name": "r²SCAN, with Bader's analysis of the density", "program": "our DFT code", "known_error": "In our tests on over 100 crystals, our DFT code's and VASP's mean charges of an element differed by 0.01 e in the median, and by about 0.3 e at most, in perchlorates, where our DFT code's match a calculation with all the electrons."}, "notes": ["A Bader charge is not an oxidation state: in a salt it's usually smaller, and in an alloy it also counts how the atoms share the space.", "Our own script averages the atoms' charges, and gives any maximum of the density on a bond between two like atoms of a non-metal or metalloid to those atoms.", "The values leave out spin–orbit coupling.", "The remaining notes are on the crystal's structure and ground state.", "In a wide-gap oxide of Ti, V, Nb, Ta, Mo or W, the gap in r²SCAN is typically 0 to 15% below the measured edge of absorption, by our tests."], "structure": {"cell": {"a": 10.05, "b": 5.848, "c": 5.878, "beta": 125.07}, "sites": [["Sr", "4i", 0.2481, 0, 0.7352], ["Y", "2a", 0, 0, 0], ["Ta", "2d", 0, 0.5, 0.5], ["O", "4i", 0.2665, 0, 0.1781], ["O", "8j", 0.0493, 0.2617, 0.316]], "relaxed_in": "r²SCAN", "starting_structure": "a calculated one from the Alexandria database"}, "values": {"mean_charges_e": {"Sr": 1.62, "Y": 2.21, "Ta": 3.01, "O": -1.41}, "mean_basin_volumes_Å3": {"Sr": 16.8, "Y": 11.9, "Ta": 8.9, "O": 14.5}}, "ground_state": {"method": "r²SCAN", "program": "our DFT code", "energy_above_hull_meV_per_atom": 7, "magnetic_order": "none"}, "notes_on_the_results": {"notes": ["The remaining notes are on the crystal's structure and ground state.", "The crystal lies 7 meV per atom above another structure of this formula, a measured one (COD 2100266) in space group P2_1/c."]}, "run_times": {"this_property": ["Our DFT code, r²SCAN single point with Bader charges (10 atoms, 300 k-points): 16 s on 4 vCPUs (AMD EPYC)."]}}